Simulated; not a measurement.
{"formula": "ScAlO3", "space_group": "P2_1/m", "property": "spin–orbit splittings at the band edges", "method": {"name": "r²SCAN with spin–orbit coupling", "program": "dft", "known_error": "In our tests on 11 semiconductors with no atom heavier than tellurium, r²SCAN's split-off energies were typically 5% under the measured ones (in Carrier and Wei, arXiv:cond-mat/0403409), while its gaps are usually too narrow, and its spin splittings have had only one test against measurement (Sakano et al., arXiv:1205.3005)."}, "notes": ["The bands, and so the gap, were made self-consistent with spin–orbit coupling, with no atom moved.", "The crystal has an inversion, which with time reversal keeps every level twofold, so no band's spins are split.", "Coordinates of k are in the reciprocal axes of the conventional cell.", "The remaining notes are on the crystal's structure and ground state.", "The gap in r²SCAN is typically 20 to 30% too narrow, by our tests."], "values": {"r²SCAN_gap_without_the_coupling_eV": 5.43, "r²SCAN_gap_with_the_coupling_eV": 5.43, "valence_top_at": "near k = (0, 0.33, 0.5)", "conduction_bottom_at": "near k = (0.06, 0, −0.03)", "valence_spin_splitting_meV": 0, "valence_spin_splitting_coefficient_α_eV_Å": 0, "conduction_spin_splitting_meV": 0, "conduction_spin_splitting_coefficient_α_eV_Å": 0}, "structure": {"cell": {"a": 5.157, "b": 3.236, "c": 7.434, "beta": 107.38}, "sites": [["Sc", "2e", 0.0477, 0.25, 0.3257], ["Al", "2e", 0.475, 0.25, 0.8347], ["O", "2e", 0.1943, 0.25, 0.6122], ["O", "2e", 0.6507, 0.25, 0.1063], ["O", "2e", 0.7651, 0.25, 0.7575]], "relaxed_in": "r²SCAN", "starting_structure": "a calculated one from the Alexandria database"}, "ground_state": {"method": "r²SCAN", "program": "dft", "energy_above_hull_meV_per_atom": 31, "magnetic_order": "none"}, "notes_on_the_results": {"notes": ["Without the coupling, neither edge is a threefold level that lies clear of the other bands, so no split-off energy is given.", "The remaining notes are on the crystal's structure and ground state.", "Another structure of this formula, a measured one (COD 1544886) in space group Pnma, lies 17 meV per atom below the crystal."]}, "run_times": {"this_property": ["r²SCAN+SOC single point with band energies (10 atoms, 80 k-points, with a search for the band edges over many further k-points): 7 s on 16 vCPUs (AMD EPYC)."]}}